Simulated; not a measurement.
{"formula": "Cs6AuH4", "space_group": "Cmcm", "property": "Mössbauer parameters", "of": {"nucleus": "197Au"}, "method": {"name": "r²SCAN+rVV10", "program": "dft", "known_error": "Those of linear gold(I) were 11 to 38% too small, and those of square-planar gold(III) up to 1.9 mm/s off, most of all where the measured one is near zero."}, "notes": ["Spin–orbit coupling is left out, which can move the gradients at and beside Au. In our tests it moved some heavy elements' by next to nothing, and Bi's in Bi₂Se₃ by over half.", "Where the asymmetry is near 1, the signs and Vzz's axis say little.", "The line was fitted to shifts from −1.47 to +2.45 mm/s, so one outside that range may be further off."], "structure": {"cell": {"a": 4.599, "b": 14.777, "c": 22.771}, "sites": [["Cs", "4a", 0, 0, 0], ["Cs", "4c", 0, 0.161, 0.25], ["Cs", "8f", 0, 0.2683, 0.5853], ["Cs", "8f", 0, 0.4604, 0.1535], ["Au", "4c", 0, 0.8448, 0.25], ["H", "8f", 0, 0.0952, 0.1208], ["H", "8f", 0, 0.3623, 0.0373]], "relaxed_in": "r²SCAN+rVV10", "starting_structure": "a calculated one from the Alexandria database"}, "values": {"sites": {"Au": {"isomer_shift_mm_per_s": null, "quadrupole_splitting_mm_per_s": 1.24, "Vzz_1e21_V_per_m2": 10.5, "asymmetry": 0.88, "Vzz_axis": "along c"}}}, "ground_state": {"method": "r²SCAN+rVV10", "program": "dft", "energy_above_hull_meV_per_atom": 44, "magnetic_order": "none"}, "notes_on_the_results": {"notes": ["The parameters are for atoms at rest. Velocities are for the γ ray of 77.3 keV. The splitting has the sign of eQVzz, for the ground level's tabulated quadrupole moment Q of +547 mb (Stone, IAEA, INDC(NDS)-0833, 2021).", "At Au the isomer shift comes out as +7.86 mm/s.", "By Löwdin's projections in the DFT code, Au's d orbitals hold 9.79 electrons, and dxy + dx²−y² − (dxz + dyz)/2 − dz² is −0.01, with z along the axis of Vzz. These counts move charge from anions to cations, so they compare only between sites with like neighbours, and to about 0.03 electron. A positive imbalance makes Vzz more positive, but uneven p orbitals, which aren't counted, often outweigh it.", "The isomer shift is against a source in Pt, from the density at the nucleus by a straight line that is fitted to the measured shifts of 12 sites. It misses those by nearly a fifth of their range, so the shift isn't given as a value.", "The remaining notes are on the crystal's structure and ground state.", "The ground state's Fermi level lies about 0.4 eV above a gap of about 2.3 eV, with 2 electrons between them for every 22 atoms."]}, "run_times": {"this_property": ["r²SCAN+rVV10 single point with electric field gradients (22 atoms, 300 k-points): 1.7 min on 4 vCPUs (Intel Xeon).", "r²SCAN+rVV10 single point with electric field gradients on a coarser k-mesh as a check (22 atoms, 225 k-points): 71 s on 4 vCPUs (Intel Xeon).", "r²SCAN+rVV10 single point (22 atoms, 225 k-points): 58 s on 16 vCPUs (Intel Xeon).", "Together these used 27 vCPU-minutes."]}}